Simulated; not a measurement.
{"formula": "ZnPtRh2O6", "space_group": "Cmmm", "property": "relaxed structure and formation energy", "method": {"name": "r²SCAN", "program": "dft", "known_error": "On oxides and halides in our tests, it missed measured formation enthalpies by 0.07 eV per atom and volumes by 1% on average. Its competing phases and elements may have used one too. Put on one zero, their energies agreed within 0.13 meV per atom in nine of ten, but about one magnetic run in fifty ended in another state."}, "notes": ["A learned potential took the relaxation's first steps, and DFT finished it. No distortion of lower symmetry was looked for, except any that an order of spins or orbitals brings, so the crystal may be unstable against one.", "The values with spin–orbit coupling rest on a further run, with no atom moved and the spins started along c. All the others leave it out.", "The hull is built from a list of measured and predicted phases of these elements, in the same method. Most of those were relaxed by a learned potential and then loosely by DFT, which in a few left the potential's cell as it was.", "In our tests the cohesive energies of 22 transition metals missed by 0.4 eV per atom on average, and a compound carries its elements' errors in proportion.", "The states at the Fermi level are averaged over about 0.1 eV.", "A label such as O1 counts that element's sites, in the structure's order.", "The formation energy is relative to hcp Zn, fcc Pt, fcc Rh and O₂ molecules.", "Our list of phases has no other structure of this formula, so none was compared.", "Without a U, r²SCAN can turn an insulating oxide or halide with moments into a metal.", "The magnetic orders were compared without spin–orbit coupling, which is strong on Rh, and can change which is lowest.", "r²SCAN can give a metal moments that are too large, or that the real one lacks, and can choose the wrong order."], "caution": "Some of these results are doubtful; see the notes after them.", "structure": {"cell": {"a": 7.153, "b": 9.978, "c": 3.093}, "sites": [["Zn", "2a", 0, 0, 0], ["Pt", "2b", 0.5, 0, 0], ["Rh", "4f", 0.25, 0.25, 0.5], ["O", "4j", 0, 0.1482, 0.5], ["O", "8p", 0.1954, 0.3668, 0]], "relaxed_in": "r²SCAN", "before_relaxation": {"source": "a calculated one, made by putting other elements into a structure from the Materials Project or the Crystallography Open Database and relaxing it with the learned potential PET-OMat", "space_group": "Cmmm", "cell": {"a": 7.23, "b": 10.052, "c": 3.122}, "sites": [["Zn", "2a", 0, 0, 0], ["Pt", "2b", 0.5, 0, 0], ["Rh", "4f", 0.25, 0.25, 0.5], ["O", "4j", 0, 0.1478, 0.5], ["O", "8p", 0.195, 0.3664, 0]]}}, "values": {"formation_energy_eV_per_atom": -0.963, "energy_above_hull_meV_per_atom": 47, "cohesive_energy_eV_per_atom": 4.47, "band_gap_eV": 0.0, "states_at_fermi_level_per_eV_per_atom": 0.48, "unenhanced_sommerfeld_coefficient_mJ_per_K2_per_mol_of_atoms": 1.13, "density_g_per_cm3": 8.46, "volume_Å3_per_atom": 11.04, "magnetic_order": "ferromagnetic", "kind_of_order_is_decided_in_this_method": false, "net_moment_μB_per_formula_unit": 1.62, "formation_energy_with_spin_orbit_eV_per_atom": -0.968, "band_gap_with_spin_orbit_eV": 0.0, "states_at_fermi_level_with_spin_orbit_per_eV_per_atom": 0.53, "dimensions_of_bonding": 3, "is_polar": false, "nearest_neighbours_Å": {"Pt–O": 1.93, "Rh–O": 1.98, "Zn–O": 2.14}, "neighbours": {"Zn": "8 O (4 at 2.14 and 4 at 2.55 Å) [distorted ZnO₈ cube]", "Pt": "4 O at 1.93 Å [PtO₄ square]", "Rh": "6 O (4 at 1.98 and 2 at 2.06 Å) [RhO₆ octahedron, angles 77 to 103°]", "O1": "2 Rh at 2.06 Å and 2 Zn at 2.14 Å", "O2": "1 Pt at 1.93 Å, 2 Rh at 1.98 Å and 1 Zn at 2.55 Å"}, "shortest_distances_of_other_pairs_Å": {"Zn–Zn": 3.09, "Pt–Pt": 3.09, "Rh–Rh": 3.09, "Zn–Rh": 3.44, "Pt–Rh": 3.44, "Zn–Pt": 3.58}, "lowest_mixture_of_other_formulas": [{"formula": "ZnRh2O4", "space_group": "Fd-3m", "share_of_atoms": 0.467, "formation_energy_eV_per_atom": -1.145, "structure_is_from": "the Materials Project"}, {"formula": "ZnPt3O6", "space_group": "Cmmm", "share_of_atoms": 0.333, "formation_energy_eV_per_atom": -0.853, "structure_is_from": "the Materials Project"}, {"formula": "RhO2", "space_group": "P4_2/mnm", "share_of_atoms": 0.2, "formation_energy_eV_per_atom": -0.956, "structure_is_from": "the Materials Project"}], "energy_above_that_mixture_meV_per_atom": 47}, "notes_on_the_results": {"notes": ["Through its 8 O, Zn shares edges with 2 Zn, 2 Pt and 8 Rh. Through its 4 O, Pt shares edges with 2 Zn, and corners with 8 Rh. Through its 6 O, Rh shares edges with 4 Zn and 2 Rh, and corners with 4 Pt and 2 Rh (Rh–O–Rh 121°).", "The magnetic order is undecided, since the lowest states are too close to rank with confidence."]}, "run_times": {"relaxation_and_ground_state": ["The learned potential PET-MAD, first guess at the structure, which DFT may not use (10 atoms): 8 s on 4 vCPUs (Intel Xeon).", "r²SCAN single point, 12 runs: from 7 s (10 atoms, 168 k-points, light settings) to 38 s (20 atoms, 84 k-points, spin-polarised, light settings) on 4 vCPUs (AMD EPYC), summing to 4.0 min.", "r²SCAN single point, 5 runs (spin-polarised): from 11 s (20 atoms, 96 k-points, light settings) to 26 s (20 atoms, 384 k-points) on 16 vCPUs, summing to 89 s.", "r²SCAN relaxation, 4 runs: from 12 s (10 atoms, 360 k-points, 7 steps) to 35 s (20 atoms, 180 k-points, spin-polarised, 6 steps) on 16 vCPUs (AMD EPYC), summing to 89 s.", "r²SCAN single point with band energies (10 atoms, 768 k-points, bands at 322 k-points, spin-polarised): 20 s on 16 vCPUs (AMD EPYC).", "r²SCAN single point with density of states (10 atoms, 216 k-points, 1,728-point k-mesh for the density of states, spin-polarised): 9 s on 16 vCPUs (AMD EPYC).", "r²SCAN+SOC single point with density of states (10 atoms, 216 k-points, 1,728-point k-mesh for the density of states): 87 s on 16 vCPUs (AMD EPYC).", "Together these used 95 vCPU-minutes."]}}